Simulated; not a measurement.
{"material": "amorphous Al₉₂Hf₈ oxide", "family": "amorphous high-κ oxides", "design": {"base": "Al", "second": "Hf", "second_percent": 8, "third": null, "third_percent": 0, "fourth": null, "fourth_percent": 0, "nitrogen": 0}, "nominal_atomic_percent": {"Al": 36.22, "Hf": 3.15, "O": 60.63}, "method": "One cell of this glass, which learned potentials quenched from the melt and DFT then relaxed. One cell's values scatter about the glass's. Springs kept the hot anions from pairing. So fast a quench leaves more disorder than a real glass has, and the composition may really crystallise or unmix. VASP then calculated the cells in r²SCAN+rVV10 at one k-point, without spin. A cell counts as relaxed if no force is over 0.15 eV/Å. A learned potential proposes how the ions follow a strain or a field, and directions in which it slides are pinned. That can leave one cell's modulus a fifth too high. The moduli are Voigt's averages, an upper bound. Neighbours are counted within 1.32 times the cation's usual distance to its three nearest anions, and their means are over the cations. The mean bond length averages each kind of bond's median. The formation energy is from the elements' crystals and molecules, whose runs had their own cutoff and k-meshes, with no correction. The electrons' responses are plain r²SCAN's. The spectrum is of independent electrons on a finer mesh, with the empty bands raised by HSE06's shift. Tauc's line is fitted where α is 30,000 to 200,000 per cm, and no gap is given where it ends well below the cells' lowest transitions. The index is at 633 nm, from ε∞ in a finite field, with that spectrum's dispersion.", "check_against_measurements": {"summary": "Against measurements on dense films and bulk glasses of oxides and oxynitrides, this method's mean error, and its root-mean-square error in a change, were: density 1% low and 5% (45 cases); Young's modulus 18% low and 21% (29 cases); index 1% high and 3% (34 cases); dielectric constant κ 3% low and 37% (76 cases); Tauc gap 13% low and 23% (31 cases, and 1 with no value). Over amorphous materials of all sorts, they were 1% high and 2% for 50 bond lengths, and 1% high and 13% for 53 coordination numbers. No formation energy or thermal conductivity was compared.", "properties": {"density": {"bar": "met", "least_change_taken_as_resolved": "12%"}, "Young's modulus": {"bar": "missed, with an error in a change of 21% (23% among films), against a bar of 11% and 64% for predicting no change", "least_change_taken_as_resolved": "26%"}, "refractive index": {"bar": "missed, with an error in a change of 4.1% among films, against a bar of 3.5% and 19% for predicting no change", "least_change_taken_as_resolved": "7%"}, "dielectric constant κ": {"bar": "missed, with an error in a change of 37% (45% among films), against a bar of 15% and 90% for predicting no change", "least_change_taken_as_resolved": "57%"}, "Tauc gap": {"bar": "missed, with an error in a change of 23%, against a bar of 9% and 39% for predicting no change", "least_change_taken_as_resolved": "26%"}, "mean bond length": {"bar": "missed, with an error in a change of 2.7% among films, against a bar of 2% and 22% for predicting no change", "least_change_taken_as_resolved": "4%"}, "mean coordination number": {"bar": "missed, with an error in a change of 13% (15% among films), against a bar of 10% and 69% for predicting no change", "least_change_taken_as_resolved": "17%"}}}, "atoms_in_the_cell": {"Al": 36, "Hf": 3, "O": 60}, "density_g_per_cm3": 3.875, "youngs_modulus_gpa": 162.0, "mean_coordination": 4.769, "mean_bond_length_angstrom": 1.844, "formation_energy_ev_per_atom": -3.261, "static_dielectric_constant": 9.941, "refractive_index": 1.722, "tauc_gap_ev": 6.001, "bulk_modulus_gpa": 129.165, "shear_modulus_gpa": 62.744, "electronic_dielectric_constant": 2.918, "hse06_gap_between_levels_at_gamma_ev": 5.614, "failures": [], "structure_from_the_learned_potential": {"cubic_cell_side_angstrom": 10.197, "positions_angstrom": {"Al": [[1.623, 3.185, 5.768], [4.796, 8.378, 6.427], [7.382, 8.203, 0.736], [1.978, 0.184, 5.365], [7.381, 7.807, 8.26], [0.527, 5.311, 7.054], [8.697, 1.333, 9.766], [3.224, 0.336, 1.033], [1.043, 1.911, 2.937], [6.062, 3.118, 3.371], [9.54, 9.88, 1.841], [6.37, 8.969, 3.688], [1.159, 7.251, 4.671], [4.326, 1.259, 3.933], [3.471, 8.551, 3.599], [0.377, 8.304, 7.329], [5.417, 2.837, 6.744], [3.384, 7.925, 8.772], [8.788, 2.639, 2.506], [0.556, 5.03, 2.189], [6.404, 3.118, 0.199], [8.893, 3.421, 7.127], [0.368, 3.403, 9.975], [5.659, 5.631, 9.896], [8.018, 7.87, 5.589], [1.182, 9.71, 9.687], [6.543, 5.276, 6.882], [6.374, 0.633, 1.619], [3.282, 3.302, 1.155], [8.712, 5.571, 9.727], [3.346, 5.511, 6.373], [9.178, 7.115, 3.109], [2.708, 2.224, 8.553], [7.271, 5.659, 3.92], [0.111, 1.101, 7.429], [4.612, 7.658, 1.037]], "Hf": [[7.38, 1.262, 5.288], [3.674, 5.182, 3.441], [5.486, 0.454, 8.704]], "O": [[8.841, 8.113, 7.243], [3.847, 7.163, 2.545], [9.454, 2.426, 0.775], [10.168, 5.006, 0.465], [8.421, 7.289, 9.729], [2.416, 4.649, 1.99], [7.236, 7.412, 3.794], [4.899, 8.53, 4.649], [4.35, 2.819, 2.778], [0.186, 3.46, 2.878], [2.463, 0.724, 9.487], [2.132, 3.334, 9.812], [9.597, 7.744, 4.69], [6.103, 9.027, 1.856], [4.846, 3.996, 0.32], [2.93, 4.014, 4.913], [6.486, 6.184, 8.358], [7.656, 9.572, 4.848], [1.931, 8.845, 4.41], [4.965, 1.04, 0.53], [4.123, 6.619, 9.776], [7.123, 3.582, 7.027], [5.756, 4.883, 3.516], [3.643, 10.127, 2.759], [2.878, 6.443, 4.798], [2.112, 4.61, 7.257], [0.929, 6.88, 6.452], [1.536, 8.265, 8.721], [3.741, 7.093, 7.123], [7.05, 1.846, 9.343], [4.914, 4.649, 6.588], [4.247, 9.317, 7.858], [8.815, 8.3, 1.914], [9.647, 1.027, 2.964], [9.332, 5.084, 8.107], [1.458, 1.731, 4.618], [9.873, 0.172, 8.938], [10.196, 3.997, 5.979], [6.077, 0.691, 3.436], [6.243, 1.036, 6.92], [8.075, 0.228, 0.91], [6.928, 2.5, 1.792], [9.717, 2.607, 8.566], [4.394, 2.276, 8.107], [6.197, 6.815, 0.918], [7.295, 4.584, 10.105], [1.664, 1.999, 7.154], [6.495, 8.078, 6.675], [6.647, 9.058, 9.345], [3.595, 8.909, 0.275], [5.493, 2.45, 4.995], [0.798, 9.855, 6.587], [8.989, 1.682, 6.41], [3.657, 0.554, 5.393], [2.301, 1.837, 1.701], [0.755, 6.548, 3.033], [7.787, 2.9, 4.001], [0.936, 9.707, 1.185], [7.617, 5.876, 5.654], [8.63, 5.452, 2.818]]}}, "structure_relaxed_by_dft": {"cubic_cell_side_angstrom": 10.187, "positions_angstrom": {"Al": [[1.617, 3.176, 5.759], [4.792, 8.354, 6.422], [7.373, 8.199, 0.734], [1.976, 0.187, 5.366], [7.375, 7.795, 8.253], [0.526, 5.299, 7.056], [8.687, 1.335, 9.751], [3.221, 0.343, 1.034], [1.038, 1.908, 2.93], [6.055, 3.122, 3.366], [9.527, 9.876, 1.837], [6.369, 8.954, 3.686], [1.164, 7.246, 4.672], [4.321, 1.261, 3.924], [3.471, 8.544, 3.592], [0.379, 8.293, 7.326], [5.411, 2.83, 6.733], [3.381, 7.908, 8.762], [8.777, 2.658, 2.502], [0.547, 5.041, 2.19], [6.387, 3.107, 0.201], [8.881, 3.412, 7.117], [0.36, 3.408, 9.959], [5.654, 5.62, 9.887], [8.013, 7.863, 5.59], [1.191, 9.696, 9.682], [6.538, 5.269, 6.873], [6.369, 0.633, 1.615], [3.27, 3.308, 1.145], [8.698, 5.562, 9.725], [3.341, 5.495, 6.359], [9.168, 7.122, 3.114], [2.703, 2.227, 8.539], [7.283, 5.635, 3.92], [0.106, 1.098, 7.423], [4.604, 7.648, 1.031]], "Hf": [[7.368, 1.267, 5.271], [3.677, 5.17, 3.431], [5.473, 0.455, 8.692]], "O": [[8.834, 8.101, 7.245], [3.839, 7.153, 2.542], [9.431, 2.434, 0.77], [10.155, 5.007, 0.466], [8.41, 7.28, 9.723], [2.41, 4.654, 1.987], [7.243, 7.396, 3.792], [4.895, 8.523, 4.645], [4.344, 2.828, 2.777], [0.196, 3.461, 2.868], [2.466, 0.728, 9.477], [2.123, 3.327, 9.802], [9.594, 7.753, 4.692], [6.099, 9.017, 1.86], [4.834, 3.993, 0.321], [2.919, 4.003, 4.902], [6.483, 6.171, 8.353], [7.643, 9.558, 4.853], [1.939, 8.84, 4.414], [4.958, 1.045, 0.529], [4.121, 6.607, 9.765], [7.112, 3.575, 7.027], [5.757, 4.887, 3.51], [3.648, 10.12, 2.757], [2.874, 6.429, 4.792], [2.113, 4.593, 7.249], [0.93, 6.868, 6.449], [1.54, 8.256, 8.712], [3.735, 7.074, 7.115], [7.038, 1.838, 9.333], [4.914, 4.643, 6.56], [4.242, 9.302, 7.844], [8.803, 8.297, 1.91], [9.619, 1.038, 2.956], [9.32, 5.068, 8.108], [1.435, 1.721, 4.614], [9.866, 0.169, 8.937], [10.185, 3.99, 5.974], [6.08, 0.695, 3.431], [6.241, 1.027, 6.911], [8.061, 0.229, 0.907], [6.917, 2.498, 1.794], [9.702, 2.595, 8.554], [4.39, 2.283, 8.098], [6.19, 6.808, 0.918], [7.283, 4.572, 10.103], [1.659, 1.991, 7.142], [6.489, 8.052, 6.668], [6.636, 9.047, 9.333], [3.595, 8.905, 0.273], [5.495, 2.447, 4.985], [0.799, 9.842, 6.586], [8.977, 1.674, 6.397], [3.651, 0.578, 5.389], [2.3, 1.84, 1.702], [0.757, 6.558, 3.034], [7.781, 2.926, 3.997], [0.941, 9.706, 1.192], [7.625, 5.864, 5.654], [8.641, 5.45, 2.806]]}}, "run_times": ["melt and quench on the learned potential PET-MAD-S 1.6 (with VASP's single points, to correct its pressure), 6 runs (99 to 102 atoms): 2,658 to 5,901 s each on 4 vCPUs (AMD EPYC, Intel Xeon).", "r²SCAN+rVV10 relaxation in VASP, 6 runs (99 to 102 atoms): 201 to 369 s each on 16 vCPUs (AMD EPYC, Intel Xeon).", "r²SCAN response to a field in VASP, 4 runs (99 atoms): 500 to 837 s each on 16 vCPUs (AMD EPYC, Intel Xeon).", "r²SCAN+rVV10 force constants in VASP, 4 runs (99 atoms): 430 to 597 s each on 16 vCPUs (AMD EPYC, Intel Xeon).", "r²SCAN+rVV10 elastic constants in VASP, 6 runs (99 to 102 atoms): 545 to 894 s each on 16 vCPUs (AMD EPYC, Intel Xeon).", "HSE06 levels in VASP, 4 runs (99 atoms): 108 to 145 s each on 16 vCPUs (AMD EPYC, Intel Xeon).", "r²SCAN optical spectrum in VASP, 4 runs (99 atoms): 275 to 478 s each on 16 vCPUs (AMD EPYC, Intel Xeon)."]}